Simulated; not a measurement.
{"formula": "Zn2GeSiP4", "space_group": "I-4", "property": "Raman spectrum", "method": {"name": "harmonic modes at Γ, from force constants, Born charges and Raman tensors by perturbation theory in r²SCAN, with Placzek's formula for a powder's areas at 532 nm and 300 K, off resonance", "program": "The DFT code, with our own scripts for the modes, their symmetries and their areas", "known_error": "In our tests on 40 insulators, half of 110 measured Raman lines were met within 1.4%, and nine in ten within 7%; the line of largest area was the one that is measured strongest in 8 of 10 crystals (whose spectra we took from memory), and no efficiency was set against a measured one."}, "notes": ["Strongest means of largest area. Widths aren't calculated, and a narrow line may stand taller.", "Only a few kinds of bond are examined in naming a mode's motion, so it may also stretch others.", "The remaining notes are on the crystal's structure and ground state.", "The gap in r²SCAN is typically 20 to 30% too narrow, by our tests."], "caution": "Some of these results are doubtful; see the notes after them.", "values": {"lines_allowed_by_symmetry": 15, "strongest_line_cm-1": 332, "strongest_line_percent_of_area": 20, "strongest_line_efficiency_1e-9_per_cm_per_sr": 940, "total_efficiency_1e-9_per_cm_per_sr": 4800, "lines": [{"frequency_cm-1": 106, "symmetry": "E", "area_percent_of_strongest": 34, "kinetic_energy_and_motion": "Zn 69%, P 20%"}, {"frequency_cm-1": 126, "symmetry": "B", "area_percent_of_strongest": 18, "kinetic_energy_and_motion": "Zn 59%, Ge 30%"}, {"frequency_cm-1": 140, "symmetry": "B", "area_percent_of_strongest": 8, "kinetic_energy_and_motion": "Zn 66%"}, {"frequency_cm-1": 161, "symmetry": "E", "area_percent_of_strongest": 88, "kinetic_energy_and_motion": "Ge 36%, Zn 35%, P 20%"}, {"frequency_cm-1": 236, "symmetry": "E", "area_percent_of_strongest": 1, "kinetic_energy_and_motion": "Zn 38%, P 27%, Si 23%"}, {"frequency_cm-1": 289, "symmetry": "B", "area_percent_of_strongest": 13, "kinetic_energy_and_motion": "Ge 30%, P 28%, Zn 21%"}, {"frequency_cm-1": 323, "symmetry": "A", "area_percent_of_strongest": 76, "kinetic_energy_and_motion": "P 100%"}, {"frequency_cm-1": 327, "symmetry": "E", "area_percent_of_strongest": 14, "kinetic_energy_and_motion": "P 81%, Zn 19%"}, {"frequency_cm-1": 332, "symmetry": "A", "area_percent_of_strongest": 100, "kinetic_energy_and_motion": "P 100%"}, {"frequency_cm-1": 345, "symmetry": "B", "area_percent_of_strongest": 9, "kinetic_energy_and_motion": "P 80%"}, {"frequency_cm-1": 371, "symmetry": "E", "area_percent_of_strongest": 48, "kinetic_energy_and_motion": "P 74%, Ge 23%; stretches Ge–P"}, {"frequency_cm-1": 375, "symmetry": "A", "area_percent_of_strongest": 51, "kinetic_energy_and_motion": "P 100%"}, {"frequency_cm-1": 392, "symmetry": "B", "area_percent_of_strongest": 31, "kinetic_energy_and_motion": "P 85%; stretches Ge–P"}, {"frequency_cm-1": 471, "symmetry": "E", "area_percent_of_strongest": 12, "kinetic_energy_and_motion": "Si 57%, P 42%; stretches Si–P"}, {"frequency_cm-1": 472, "symmetry": "B", "area_percent_of_strongest": 8, "kinetic_energy_and_motion": "Si 53%, P 47%; stretches Si–P"}], "optical_modes_by_where_symmetry_allows_them": {"Raman": "3A", "Raman and infrared": "6B + 6E"}, "mean_electronic_permittivity": 10.02}, "structure": {"cell": {"a": 5.413, "c": 10.595}, "sites": [["Zn", "2a", 0, 0, 0], ["Zn", "2c", 0, 0.5, 0.25], ["Ge", "2b", 0, 0, 0.5], ["Si", "2d", 0, 0.5, 0.75], ["P", "8g", 0.2395, 0.2563, 0.6277]], "relaxed_in": "r²SCAN", "starting_structure": "a calculated one from the Open Quantum Materials Database"}, "ground_state": {"method": "r²SCAN", "program": "dft", "energy_above_hull_meV_per_atom": 0, "magnetic_order": "none"}, "notes_on_the_results": {"notes": ["The line at 161 cm⁻¹ is 88% as strong as the strongest, so a small error could make them change places.", "In the vibration at 332 cm⁻¹, with the largest move of an atom taken as 0.1 Å, the first-order changes of length include +0.05 Å for Si–P (2.26 Å long), +0.05 Å for Ge–P (2.33 Å long) and −0.09 to −0.02 Å for Zn–P (2.36 Å long).", "For the three strongest lines, the sites with at least 15% of the kinetic energy are: P (100%) in the A line at 332 cm⁻¹; Ge (36%), Zn1 (30%) and P (20%) in the E line at 161 cm⁻¹; P (100%) in the A line at 323 cm⁻¹. An element's sites are numbered in the structure's order.", "With a least direct gap of only 1.66 eV in r²SCAN, the Raman strengths are rough, and in our test a gap of 1.2 eV gave ZnO the wrong strongest line. They grow fast as a gap narrows, so any error in the gap shows in them, and a laser of 2.33 eV that is near the real gap, or above it, gives other strengths, by resonance.", "Polar modes are given at their transverse frequencies, with only the Raman area that is scattered within about 15 cm⁻¹ of those. Their longitudinal and oblique waves scatter at other frequencies, up to 487 cm⁻¹, and are left out of the lines, the total and the shares.", "A separate calculation of its harmonic spectrum, by frozen waves, found no imaginary mode at its own wavevectors."]}, "run_times": {"this_property": ["r²SCAN DFPT Γ-point phonons, permittivity and Born charges with their ground state (8 atoms, 5×5×5 k-mesh, further k-points of its own for the field's response): 27 s on 16 vCPUs (AMD EPYC).", "r²SCAN DFPT Raman tensors and χ⁽²⁾ with their ground state (8 atoms, 5×5×5 k-mesh, 6×6×6 k-mesh for the density and further k-points of its own for the field's response): 1.8 min on 16 vCPUs (AMD EPYC).", "Together these used 35 vCPU-minutes."]}}